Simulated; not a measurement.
{"formula": "C5H6NO7V3", "space_group": "P2_1", "property": "Bader charges", "method": {"name": "r²SCAN+rVV10, with Bader's analysis of the density", "program": "our DFT code", "known_error": "In our tests on over 100 crystals, our DFT code's and VASP's mean charges of an element differed by 0.01 e in the median, and by about 0.3 e at most, in perchlorates, where our DFT code's match a calculation with all the electrons."}, "notes": ["Sites are numbered by element in the order of the structure's list, and are given only where an element's atoms differ by 0.05 e or more.", "A Bader charge is not an oxidation state: in a salt it's usually smaller, and in an alloy it also counts how the atoms share the space.", "Our own script averages the atoms' charges, and gives any maximum of the density on a bond between two like atoms of a non-metal or metalloid to those atoms.", "The remaining notes are on the crystal's structure and ground state.", "Without a U, the gap in r²SCAN+rVV10 of a compound with moments on an open d shell can be several times too narrow.", "r²SCAN+rVV10 can choose the wrong magnetic order, or give one to a crystal that really has none."], "structure": {"cell": {"a": 7.465, "b": 6.599, "c": 9.962, "beta": 98.46}, "sites": [["N", "2a", 0.1465, 0.015, 0.1833], ["H", "2a", 0.0889, 0.3075, 0.1193], ["H", "2a", 0.0837, 0.0377, 0.2686], ["H", "2a", 0.2382, 0.2602, 0.9092], ["H", "2a", 0.2103, 0.7216, 0.2467], ["H", "2a", 0.3748, 0.9212, 0.8724], ["H", "2a", 0.3632, 0.6489, 0.0436], ["V", "2a", 0.1377, 0.0503, 0.5628], ["V", "2a", 0.2716, 0.5442, 0.6395], ["V", "2a", 0.4627, 0.3283, 0.4404], ["C", "2a", 0.1511, 0.1669, 0.0944], ["C", "2a", 0.2339, 0.1375, 0.981], ["C", "2a", 0.2222, 0.8334, 0.169], ["C", "2a", 0.3109, 0.9495, 0.9617], ["C", "2a", 0.3057, 0.7965, 0.0569], ["O", "2a", 0.0115, 0.5438, 0.5872], ["O", "2a", 0.0268, 0.061, 0.6878], ["O", "2a", 0.2768, 0.8269, 0.579], ["O", "2a", 0.2762, 0.2708, 0.561], ["O", "2a", 0.3013, 0.5322, 0.8012], ["O", "2a", 0.3617, 0.4159, 0.2998], ["O", "2a", 0.5023, 0.542, 0.5716]], "relaxed_in": "r²SCAN+rVV10", "starting_structure": "a measured one from the Crystallography Open Database"}, "values": {"mean_charges_e": {"N": -1.37, "H": 0.21, "V": 2.14, "C": 0.2, "O": -1.04}, "charges_of_unlike_sites_e": {"H1": 0.14, "H2": 0.54, "H3": 0.15, "H4": 0.19, "H5": 0.11, "H6": 0.11, "V1": 2.24, "V2": 2.09, "V3": 2.07, "C1": 0.49, "C2": 0.02, "C3": 0.48, "C4": -0.01, "C5": 0.03, "O1": -1.11, "O2": -0.84, "O3": -1.19, "O4": -1.17, "O5": -0.88, "O6": -0.88, "O7": -1.21}, "mean_basin_volumes_Å3": {"N": 13.7, "H": 5.3, "V": 7.9, "C": 11.1, "O": 16.7}}, "ground_state": {"method": "r²SCAN+rVV10", "program": "our DFT code", "energy_above_hull_meV_per_atom": 144, "magnetic_order": "antiferromagnetic"}, "run_times": {"this_property": ["Our DFT code, r²SCAN+rVV10 single point with Bader charges (88 atoms, 50 k-points, spin-polarised): 6.0 min on 16 vCPUs (AMD EPYC)."]}}